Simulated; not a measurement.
{"formula": "Na2YSbSe4", "space_group": "P2/m", "property": "Mössbauer parameters", "of": {"nucleus": "121Sb"}, "method": {"name": "r²SCAN+rVV10", "program": "dft", "known_error": "In our tests its isomer shifts missed 16 measured ones by 0.5 mm/s on average, and its quadrupole couplings missed 83 measured ones of various elements, three of them Sb's, by 10% in the median."}, "notes": ["The parameters are for atoms at rest. Velocities are for the γ ray of 37.13 keV. The coupling is eQVzz, for the ground level's tabulated quadrupole moment Q of −543 mb (Stone, IAEA, INDC(NDS)-0833, 2021).", "The isomer shift is against InSb, from the density at the nucleus by a straight line that is fitted to the measured shifts of 16 sites. In our tests that line put InSb itself at +0.47 mm/s, and not at zero. How well it ranks similar crystals hasn't been tested.", "Spin–orbit coupling is left out, which can move the gradients at and beside Sb. In our tests it moved some heavy elements' by next to nothing, and Bi's in Bi₂Se₃ by over half.", "The remaining notes are on the crystal's structure and ground state.", "The gap in r²SCAN+rVV10 is typically 20 to 30% too narrow, by our tests."], "structure": {"cell": {"a": 7.165, "b": 4.105, "c": 7.27, "beta": 108.95}, "sites": [["Na", "1a", 0, 0, 0], ["Na", "1e", 0.5, 0.5, 0], ["Y", "1f", 0, 0.5, 0.5], ["Sb", "1g", 0.5, 0, 0.5], ["Se", "2m", 0.244, 0, 0.7328], ["Se", "2n", 0.2537, 0.5, 0.2652]], "relaxed_in": "r²SCAN+rVV10", "starting_structure": "a calculated one from the Alexandria database"}, "values": {"sites": {"Sb": {"isomer_shift_mm_per_s": -8.37, "quadrupole_coupling_mm_per_s": -0.75, "Vzz_1e21_V_per_m2": 1.72, "asymmetry": 0.33, "Vzz_axis": "at 43° to its shortest bond (to Se)"}}}, "ground_state": {"method": "r²SCAN+rVV10", "program": "dft", "energy_above_hull_meV_per_atom": 12, "magnetic_order": "none"}, "notes_on_the_results": {"notes": ["By Löwdin's projections, Sb's valence shell holds 1.95 s and 2.33 p electrons, of which the p orbital along the axis of Vzz holds 0.76 electrons, and the two across it 0.78 each on average. These counts move charge from anions to cations, so they compare only between sites with like neighbours, and to about 0.03 electron. In our tests an imbalance of under 0.2 electron followed the gradient poorly. In a few test crystals an s electron was worth about −19 mm/s of shift, and a p electron +1."]}, "run_times": {"this_property": ["r²SCAN+rVV10 single point with electric field gradients (8 atoms, 200 k-points): 32 s on 4 vCPUs (Intel Xeon).", "r²SCAN+rVV10 single point (8 atoms, 200 k-points): 51 s on 4 vCPUs (Intel Xeon).", "Together these used 5.5 vCPU-minutes."]}}